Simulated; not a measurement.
{"material": "amorphous Al₂O₃", "defect": "Cr in place of Al", "method": "These results are calculated by density functional theory, in the hybrid HSE06 unless a key names another functional. The film is modelled by 6 periodic cells, with no surface, which were chosen from 8 for a low energy and a wide gap. First the learned potential PET-MAD-S 1.6 quenched them from the melt at about 60 K/ps, with springs to keep hot anions from pairing. r²SCAN then aged each by keeping whichever of over 100 local disturbances lowered it, and r²SCAN+rVV10 relaxed it to zero stress. Plain r²SCAN then relaxed its atoms once more. Each site is a random Al atom of a cell. The film only relaxes about the defect, and isn't melted or annealed with it, so an impurity that was there during growth may be bonded otherwise. Our plane-wave PAW DFT code relaxed each charge at fixed volume and spin, first in r²SCAN (500 eV) from distorted starts and from the neighbouring charges' structures, and then in HSE06 (450 eV) from the best of those, and at some sites also from the bond that two holes make in the cell with nothing added, at the k-point (¼, ¼, ¼), with Γ too for the band edges. Spin–orbit coupling and zero-point motion are left out. Charged cells have Kumagai and Oba's correction, and vertical levels that of Gake et al., both in our own code, with the film's dielectric constants from perturbation theory in r²SCAN, at Γ in one to three of its cells. A carrier that is trapped away from the defect gets a point charge of its own, even in a neutral cell. Where such a neutral has one pair and no spin, the defect's point charge is shifted by the dipole of the ions' moves. With a distant carrier the correction is rough, and can be off by more than the error stated below.", "known_error": "In our tests, mostly on vacancies, H and main-group guests in oxides and nitrides, a site's thermodynamic level in HSE06 moved by 0.05 eV in VASP at the same structures (root mean square), by 0.2 in a cell four times as large, and by 0.2 with 60% more starts, which moved a mean of six sites by 0.1. Most hardly moved, and a few by 1 eV or more. Those starts moved HSE06's vertical levels by 0.4 eV, and formation energies in both HSE06 and r²SCAN by 0.2, apart from two sites in Si₃N₄. Where we compared them, HSE06's gaps of such cells lay from about 1.5 eV under measured ones (SiO₂ and AlN) to about 1 over (Nb₂O₅), so whether a level near an edge is in a real film's gap isn't settled.", "check_against_measurements": "In HSE06, eleven vertical levels in amorphous oxides were 0.9 eV from measured absorption, photoemission and detrapping energies (root mean square), which misses our bar of 0.6, though an absorption also has the attraction that these leave out. The error in a change was 1.2 eV, against 2.1 for predicting none. HSE06's thermodynamic levels in two silicate glasses failed against redox potentials in melts: under 80% of pairs were in order, and changes were worse than predicting none. A melt compensates each charge and these cells don't, and the errors follow the defect's charge, by about 1 eV for each unit.", "definitions": "A level is the Fermi level at which two relaxed charges are equal in energy, whatever barrier lies between them. A vertical level keeps the atoms of its first charge, and has no attraction between electron and hole. Each method's edges are its own highest filled and lowest empty levels of the same cell with nothing added. They can be tail states, and they and the film's own traps can lie on the miscoordinated atoms that a fast quench leaves. U is the level at which a charge gains an electron less that at which it loses one. It is given only at sites where every carrier is on or beside the defect, and the spin on the Cr changes in both steps with no bond between anions made or broken, so its mean needn't be the difference of the mean levels. A carrier counts as spread if under about half of it lies in a sphere of 15 atoms' volume. So small a cell can't hold a shallow, hydrogen-like state. A state with no unpaired electron is spin-restricted. Each method has its own state of each charge, which is the lowest that it found before any correction, except that one with a spread carrier has to be 0.7 eV lower to count, and one with a carrier trapped elsewhere 0.5 eV. Charges that weren't tried can be lower, as the film itself can trap further carriers. A bond is any contact within 0.45 Å of the covalent radii's sum that no third atom bridges at over 80°. But two cations, or two anions, that have two N or O neighbours in common count as bonded only if they share a filled orbital near the gap. Formation energies have the Fermi level at the method's own valence edge, and exchange atoms with bcc Cr and fcc Al. They leave out what the glass itself gained, where undoing the defect shows a gain. If the Cr held all the change, its formal valence would be the charge plus 3. An atom's spin or share is that in its Voronoi cell. Where a state lists contacts between the film's cations, two that have an N or O neighbour in common appear only if they share a filled orbital near the gap. A real bond can be missing from that list.", "charges_tried": ["+3", "+2", "+1", "0", "−1"], "site": "5 of 6", "place_angstrom": [8.62, 9.51, 6.16], "bonds_of_the_Al_that_was_there_in_r2scan": "O at 1.74, O at 1.75, O at 1.75, O at 1.77 Å", "the_host_cells_atoms_by_number_of_bonds_in_r2scan": {"Al": {"4": 24, "5": 18, "6": 2}, "O": {"2": 4, "3": 58, "4": 4}}, "structure_before_relaxing_made_from_the_r2scan_host": {"lattice_angstrom": [[10.76, 0.053, -0.124], [0.053, 10.451, 0.085], [-0.123, 0.085, 10.452]], "positions_angstrom": {"Al1": [5.57, 2.21, 2.63], "Al2": [6.56, 7.58, 10.44], "Al3": [8.26, 2.24, 7.97], "Al4": [1.29, 0.27, 4.81], "Al5": [3.82, 8.8, 1.04], "Al6": [1.55, 2.89, 6.32], "Al7": [9.18, 9.46, 0.87], "Al8": [4.74, 8.93, 8.48], "Al9": [1.46, 7.59, 5.53], "Al10": [5.71, 5.03, 8.74], "Al11": [4.79, 2.95, 6.31], "Al12": [0.52, 2.79, 3.82], "Al13": [7.01, 4.79, 1.19], "Al14": [9.42, 7.19, 7.05], "Al15": [5.37, 8.27, 4.06], "Al16": [2.75, 3.85, 2.06], "Al17": [10.48, 10.25, 8.64], "Al18": [10.44, 5.08, 5.86], "Al19": [2.83, 6.94, 2.74], "Al20": [4.54, 10.47, 5.92], "Al21": [7.46, 10.22, 8.78], "Al22": [10.41, 4.63, 1.31], "Al23": [3.4, 6.16, 10.21], "Al24": [3.14, 4.82, 4.74], "Al25": [3.12, 3.59, 9.37], "Al26": [5.78, 2.25, 10.0], "Al27": [2.93, 1.21, 8.31], "Al28": [8.92, 5.18, 9.27], "Al29": [6.13, 7.31, 6.44], "Al30": [8.54, 0.95, 3.16], "Al31": [6.01, 5.14, 3.85], "Al32": [3.06, 6.56, 7.48], "Al33": [6.32, 10.14, 1.97], "Al34": [1.05, 0.19, 1.58], "Al35": [1.97, 8.87, 8.66], "Al36": [7.49, 4.44, 6.65], "Al37": [0.41, 7.01, 9.93], "Al38": [7.26, 1.35, 5.45], "Al39": [3.32, 0.72, 3.01], "Al40": [8.61, 3.69, 3.66], "Al41": [7.81, 7.52, 2.64], "Al42": [0.09, 2.44, 9.64], "Al43": [0.0, 8.19, 3.4], "O44": [5.49, 1.46, 5.67], "O45": [1.37, 1.04, 3.14], "O46": [6.76, 8.82, 3.2], "O47": [6.01, 1.39, 1.1], "O48": [0.59, 1.65, 5.54], "O49": [2.71, 6.13, 5.79], "O50": [1.42, 7.17, 3.69], "O51": [3.29, 5.27, 3.04], "O52": [8.05, 2.66, 6.27], "O53": [7.42, 4.56, 4.71], "O54": [8.45, 0.11, 4.7], "O55": [7.04, 1.45, 9.08], "O56": [8.14, 3.91, 8.41], "O57": [0.55, 8.76, 9.71], "O58": [2.18, 8.19, 7.05], "O59": [5.66, 6.67, 4.78], "O60": [8.12, 8.06, 0.96], "O61": [2.06, 6.72, 9.09], "O62": [5.58, 8.93, 0.88], "O63": [3.78, 5.03, 8.49], "O64": [10.69, 9.37, 1.88], "O65": [9.83, 6.63, 8.74], "O66": [9.94, 9.14, 7.24], "O67": [5.09, 0.41, 3.1], "O68": [5.96, 3.98, 10.24], "O69": [1.73, 2.61, 9.02], "O70": [7.2, 2.04, 3.66], "O71": [0.63, 9.15, 4.82], "O72": [3.06, 0.19, 4.79], "O73": [4.6, 7.49, 7.51], "O74": [3.69, 2.42, 2.53], "O75": [8.96, 9.92, 9.63], "O76": [0.31, 1.04, 0.32], "O77": [3.44, 9.02, 9.66], "O78": [9.87, 1.58, 8.32], "O79": [6.56, 5.89, 7.41], "O80": [1.49, 0.12, 8.21], "O81": [6.68, 6.2, 2.35], "O82": [2.82, 10.17, 1.64], "O83": [3.09, 4.43, 0.42], "O84": [3.17, 2.38, 6.88], "O85": [5.46, 9.03, 5.64], "O86": [3.96, 8.22, 3.06], "O87": [7.87, 7.94, 6.38], "O88": [8.11, 0.08, 1.75], "O89": [8.69, 4.37, 1.95], "O90": [10.12, 4.03, 10.1], "O91": [0.2, 6.18, 1.0], "O92": [7.58, 5.92, 10.23], "O93": [5.14, 6.53, 10.01], "O94": [4.21, 10.43, 7.67], "O95": [2.98, 7.2, 1.03], "O96": [8.94, 5.47, 6.64], "O97": [10.19, 4.22, 4.36], "O98": [4.72, 4.14, 5.0], "O99": [0.75, 4.2, 7.04], "O100": [7.59, 0.22, 7.0], "O101": [0.03, 6.78, 6.06], "O102": [9.26, 7.51, 3.5], "O103": [5.93, 3.94, 2.46], "O104": [5.82, 3.59, 7.51], "O105": [4.11, 2.1, 9.4], "O106": [0.99, 3.67, 2.22], "O107": [6.44, 8.82, 8.99], "O108": [2.01, 3.51, 4.68], "O109": [9.7, 2.19, 3.15], "Cr110": [8.62, 9.51, 6.16]}}, "gap_in_hse06_ev": 5.31, "gap_in_r2scan_ev": 4.22, "levels": [{"charges": "+3/+2", "above_valence_edge_in_hse06_ev": 0.21, "below_conduction_edge_in_hse06_ev": 5.11, "above_valence_edge_in_r2scan_ev": -1.06, "notes_on_hse06": ["Here a carrier lies mainly on the film's atoms beyond the defect's first neighbours at charge +3, in a trap that the film has anyway or that the defect made."]}, {"charges": "+2/+1", "above_valence_edge_in_hse06_ev": 0.46, "below_conduction_edge_in_hse06_ev": 4.85, "above_valence_edge_in_r2scan_ev": 0.05}, {"charges": "+1/0", "above_valence_edge_in_hse06_ev": 1.64, "below_conduction_edge_in_hse06_ev": 3.67, "above_valence_edge_in_r2scan_ev": 1.11}, {"charges": "0/−1", "above_valence_edge_in_hse06_ev": 3.41, "below_conduction_edge_in_hse06_ev": 1.9, "above_valence_edge_in_r2scan_ev": 2.85}], "vertical_levels": [{"from_charge": "+2", "to_charge": "+1", "above_valence_edge_in_hse06_ev": 1.9, "below_conduction_edge_in_hse06_ev": 3.41}, {"from_charge": "+1", "to_charge": "0", "above_valence_edge_in_hse06_ev": 3.99, "below_conduction_edge_in_hse06_ev": 1.32}, {"from_charge": "0", "to_charge": "+1", "above_valence_edge_in_hse06_ev": -0.19, "below_conduction_edge_in_hse06_ev": 5.5, "notes_on_hse06": ["Here it lies within the valence band."]}, {"from_charge": "0", "to_charge": "−1", "above_valence_edge_in_hse06_ev": 5.32, "below_conduction_edge_in_hse06_ev": -0.01, "notes_on_hse06": ["Here it lies within the conduction band."]}, {"from_charge": "−1", "to_charge": "0", "above_valence_edge_in_hse06_ev": 1.28, "below_conduction_edge_in_hse06_ev": 4.03}], "u_by_charge_in_hse06_ev": {"+1": 1.18, "0": 1.77}, "states_in_hse06": [{"charge": "+3", "unpaired_electrons": 2, "carriers": "some trapped elsewhere in the film", "lowest_of_the_charges_tried_at_fermi_levels": "below 0.21 eV", "formation_energy_in_r2scan_ev": 2.79, "correction_included_in_hse06_ev": 2.05, "bonds_of_the_added_Cr": "O at 1.66, O at 1.80, O at 1.81, O at 1.82 Å", "new_bonds_between_anions": ["O69–O99 at 1.46 Å"], "atoms_with_most_spin": [{"atom": "Cr110", "spin": 1.92}], "trapped_pairs": [{"what": "two holes, in a new bond", "mainly_on": [{"atom": "O69", "from_the_added_atom_angstrom": 6.0, "bonds": "O at 1.46, Al at 1.82, Al at 1.84 Å"}, {"atom": "O99", "from_the_added_atom_angstrom": 5.8, "bonds": "O at 1.46, Al at 1.79 Å"}]}], "other_minima": [{"uncorrected_energy_over_this_in_hse06_ev": 0.64, "unpaired_electrons": 2}, {"uncorrected_energy_over_this_in_hse06_ev": 0.96, "unpaired_electrons": 0, "carriers": "on or beside the defect"}], "unpaired_electrons_tried_in_either_method": [0, 2], "starts": {"HSE06": 3, "r²SCAN": 15}, "largest_force_ev_per_angstrom": 0.031, "relaxed_positions_of_atoms_that_moved_over_0.15_angstrom": {"Al13": [6.86, 4.78, 1.14], "Al14": [9.4, 6.78, 7.08], "Al17": [10.6, 10.52, 8.93], "Al18": [9.72, 5.88, 4.72], "Al22": [10.36, 4.67, 1.58], "Al27": [3.17, 1.08, 8.21], "Al28": [8.89, 5.18, 9.5], "Al40": [8.44, 3.58, 3.44], "Al42": [0.0, 2.58, 9.8], "O56": [8.24, 4.07, 8.36], "O66": [10.21, 9.68, 7.28], "O69": [1.55, 3.08, 8.94], "O76": [0.45, 0.98, 0.2], "O78": [9.87, 1.76, 8.45], "O79": [6.72, 5.96, 7.38], "O80": [1.63, 0.27, 8.35], "O87": [8.12, 7.96, 6.53], "O89": [8.49, 4.27, 1.79], "O90": [10.05, 4.06, 10.33], "O94": [4.36, 10.35, 7.61], "O96": [9.02, 5.32, 6.22], "O97": [10.12, 4.54, 3.67], "O99": [1.03, 3.8, 7.78], "O101": [-0.1, 6.91, 5.95], "O102": [9.29, 7.23, 3.53], "O108": [1.77, 3.71, 4.87], "Cr110": [8.95, 9.52, 6.21]}}, {"charge": "+2", "unpaired_electrons": 1, "carriers": "on or beside the defect", "lowest_of_the_charges_tried_at_fermi_levels": "above 0.21 eV and below 0.46 eV", "formation_energy_in_r2scan_ev": 1.73, "correction_included_in_hse06_ev": 1.0, "bonds_of_the_added_Cr": "O at 1.57, O at 1.69, O at 1.78, O at 1.92, O at 2.08 Å", "atoms_with_most_spin": [{"atom": "Cr110", "spin": 1.04}, {"atom": "O66", "spin": -0.14, "from_the_added_atom_angstrom": 1.6, "bonds": "Cr at 1.57, Al at 1.91 Å"}], "other_minima": [{"uncorrected_energy_over_this_in_hse06_ev": 0.24, "unpaired_electrons": 1}, {"uncorrected_energy_over_this_in_hse06_ev": 0.63, "unpaired_electrons": 3, "carriers": "some trapped elsewhere in the film"}, {"uncorrected_energy_over_this_in_hse06_ev": 2.1, "unpaired_electrons": 1, "carriers": "some trapped elsewhere in the film"}], "unpaired_electrons_tried_in_either_method": [1, 3], "starts": {"HSE06": 5, "r²SCAN": 14}, "largest_force_ev_per_angstrom": 0.038, "relaxed_positions_of_atoms_that_moved_over_0.15_angstrom": {"Al3": [8.32, 2.37, 8.06], "Al9": [1.3, 7.65, 5.52], "Al14": [9.45, 6.87, 7.04], "Al17": [10.65, 10.62, 9.09], "Al18": [10.47, 4.92, 5.84], "Al25": [3.26, 3.63, 9.49], "Al29": [5.67, 7.2, 6.42], "Al32": [2.84, 6.53, 7.55], "Al42": [0.21, 2.65, 9.75], "Al43": [-0.01, 7.55, 2.63], "O50": [1.44, 7.39, 3.66], "O54": [8.66, 0.22, 4.68], "O58": [1.98, 8.16, 7.12], "O61": [1.96, 6.59, 9.19], "O64": [10.68, 9.24, 1.74], "O66": [10.25, 9.97, 7.34], "O69": [1.85, 2.71, 9.18], "O71": [0.33, 9.22, 5.18], "O73": [4.39, 7.47, 7.59], "O78": [9.92, 1.84, 8.5], "O79": [6.59, 6.06, 7.38], "O80": [1.58, 0.27, 8.39], "O83": [3.2, 4.46, 0.53], "O87": [8.58, 8.18, 6.3], "O90": [10.17, 4.21, 10.2], "O91": [0.14, 6.38, 1.2], "O96": [8.94, 5.3, 6.57], "O100": [7.79, 0.06, 6.87], "O101": [0.09, 6.6, 6.13], "O102": [9.33, 7.2, 3.31], "O104": [5.82, 3.74, 7.42], "Cr110": [9.34, 9.67, 6.1]}}, {"charge": "+1", "unpaired_electrons": 2, "carriers": "on or beside the defect", "lowest_of_the_charges_tried_at_fermi_levels": "above 0.46 eV and below 1.64 eV", "formation_energy_in_r2scan_ev": 1.77, "correction_included_in_hse06_ev": 0.31, "bonds_of_the_added_Cr": "O at 1.66, O at 1.79, O at 1.80, O at 1.82 Å", "atoms_with_most_spin": [{"atom": "Cr110", "spin": 1.92}], "other_minima": [{"uncorrected_energy_over_this_in_hse06_ev": 0.06, "unpaired_electrons": 2}], "unpaired_electrons_tried_in_either_method": [0, 2], "starts": {"HSE06": 2, "r²SCAN": 15}, "largest_force_ev_per_angstrom": 0.014, "relaxed_positions_of_atoms_that_moved_over_0.15_angstrom": {"Al14": [9.3, 6.88, 7.03], "Al17": [10.58, 10.47, 8.9], "O66": [10.11, 9.58, 7.26], "O76": [0.36, 0.92, 0.17], "O87": [8.0, 7.97, 6.47], "O96": [8.96, 5.28, 6.51], "O100": [7.6, 0.09, 6.92], "Cr110": [8.88, 9.51, 6.14]}}, {"charge": "0", "unpaired_electrons": 3, "carriers": "on or beside the defect", "lowest_of_the_charges_tried_at_fermi_levels": "above 1.64 eV and below 3.41 eV", "formation_energy_in_r2scan_ev": 2.88, "bonds_of_the_added_Cr": "O at 1.88, O at 1.88, O at 1.95, O at 1.97, O at 2.20 Å", "atoms_with_most_spin": [{"atom": "Cr110", "spin": 2.83}], "other_minima": [{"uncorrected_energy_over_this_in_hse06_ev": 0.13, "unpaired_electrons": 3}, {"uncorrected_energy_over_this_in_hse06_ev": 0.18, "unpaired_electrons": 3}], "unpaired_electrons_tried_in_either_method": [1, 3], "starts": {"HSE06": 3, "r²SCAN": 13}, "largest_force_ev_per_angstrom": 0.011, "relaxed_positions_of_atoms_that_moved_over_0.15_angstrom": {"Al9": [1.26, 7.69, 5.55], "Al14": [9.49, 7.24, 7.27], "Al17": [10.56, 10.31, 8.88], "Al18": [10.4, 5.04, 6.0], "Al21": [7.55, 10.1, 8.65], "Al28": [8.9, 5.13, 9.09], "Al34": [1.04, 0.02, 1.51], "Al43": [-0.03, 7.5, 2.67], "O45": [1.34, 0.89, 3.07], "O50": [1.42, 7.37, 3.67], "O55": [6.98, 1.3, 8.97], "O56": [8.06, 3.72, 8.55], "O57": [0.68, 8.79, 9.89], "O64": [10.65, 9.2, 1.78], "O65": [9.88, 6.64, 8.94], "O66": [10.1, 9.01, 7.56], "O71": [0.38, 9.26, 5.2], "O76": [0.32, 0.92, 0.24], "O87": [8.04, 7.98, 6.48], "O91": [0.19, 6.31, 1.25], "O96": [9.0, 5.37, 7.04], "O100": [7.89, 0.2, 6.94], "O102": [9.29, 7.24, 3.34], "Cr110": [9.17, 9.52, 6.01]}}, {"charge": "−1", "unpaired_electrons": 4, "carriers": "on or beside the defect", "lowest_of_the_charges_tried_at_fermi_levels": "above 3.41 eV", "formation_energy_in_r2scan_ev": 5.74, "correction_included_in_hse06_ev": 0.1, "bonds_of_the_added_Cr": "O at 1.94, O at 1.99, O at 2.04, O at 2.06 Å", "atoms_with_most_spin": [{"atom": "Cr110", "spin": 3.72}], "unpaired_electrons_tried_in_either_method": [0, 2, 4], "starts": {"HSE06": 1, "r²SCAN": 17}, "largest_force_ev_per_angstrom": 0.027, "relaxed_positions_of_atoms_that_moved_over_0.15_angstrom": {"Al3": [8.25, 1.98, 7.92], "Al5": [3.77, 8.81, 0.74], "Al8": [4.67, 8.94, 8.29], "Al14": [9.54, 7.38, 7.36], "Al15": [5.49, 8.28, 4.24], "Al17": [10.58, 10.38, 8.98], "Al18": [10.35, 5.09, 6.01], "Al19": [2.93, 7.02, 2.87], "Al21": [7.62, 9.78, 8.38], "Al26": [5.88, 2.11, 9.87], "Al28": [8.89, 5.13, 9.05], "Al29": [6.31, 7.3, 6.65], "Al30": [8.56, 1.02, 3.03], "Al34": [1.03, -0.06, 1.47], "Al35": [1.77, 8.9, 8.51], "Al36": [7.48, 4.32, 6.77], "Al37": [0.5, 7.05, 10.09], "Al38": [7.41, 1.26, 5.41], "Al43": [-0.07, 7.48, 2.68], "O45": [1.37, 0.85, 3.0], "O54": [8.54, 0.18, 4.51], "O55": [6.98, 1.13, 8.92], "O56": [8.1, 3.66, 8.53], "O57": [0.77, 8.8, 10.02], "O59": [5.96, 6.72, 4.92], "O64": [10.59, 9.18, 1.78], "O65": [9.9, 6.65, 8.98], "O66": [10.46, 9.03, 7.63], "O71": [0.62, 9.26, 5.15], "O76": [0.31, 0.88, 0.21], "O77": [3.38, 8.92, 9.46], "O85": [5.6, 9.11, 5.78], "O86": [3.96, 8.18, 3.51], "O87": [7.91, 8.1, 7.15], "O91": [0.17, 6.3, 1.27], "O96": [8.98, 5.41, 7.07], "O100": [8.05, 0.3, 6.91], "O101": [-0.09, 6.78, 6.14], "O102": [9.24, 7.21, 3.33], "O107": [6.29, 8.8, 8.99], "Cr110": [9.68, 9.86, 6.0]}}]}